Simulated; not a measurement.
{"material": "Pm-3n V₃Ge(100) on Pm-3n Mo₃Ga(100)", "family": "joints between two conductors", "design": {"substrate": "Mo3Ga", "film": "V3Ge", "fit": 1}, "method": "One abrupt interface between two stoichiometric slabs in vacuum, at 0 K, with the film strained to the substrate. Indices are on the axes of each space group's standard setting. Each crystal was relaxed beforehand in r²SCAN+rVV10 in VASP. The learned potential PET-MAD ranked its faces and endings, and with D3 chose the arrangement, and but for magnetic metals and some other magnets set the film's thinning and inner displacements and each slab's far face, which DFT holds as they are. r²SCAN+rVV10 in our DFT code (PAW, 480 eV, dipole correction) relaxed up to 6 Å on each side of the interface, and the same atoms of each slab alone, for up to three pairs of endings. The values are those of the pair with the highest work of separation less the cost of its two cuts, which is the potential's less what the bare slabs gain in DFT.", "check_against_measurements": {"summary": "The works were compared with published values for 30 pairs. The 6 pairs of solid elements, whose values rest on estimated surface energies, were 0.27 J/m² off (root mean square), but the 24 of a metal on a carbide, nitride or boride, mostly measured as liquid drops and then raised by 28% (the median by which the solid metals' calculated surface energies exceed their liquids' measured surface tensions), were 1.3 J/m² too high on average, and their differences hardly beat predicting none (1.15 against 1.26 J/m²). The work functions of 41 faces, nearly all of elements, were 0.31 eV off, and 0.11 eV too low on average. Works between other compounds, and the distance, are unchecked. About a fifth of the library was added after this comparison: most of its magnets, ordered alloys and semimetals, every crystal of over 24 atoms, and those with Pr, Nd or a noble gas.", "properties": {"work of separation": {"bar": "missed, with an error in a change of 1.18 J/m², against a bar of 0.45 and 1.44 for predicting no change", "least_change_taken_as_resolved": "1.45 J/m²"}, "contact potential": {"bar": "missed, with an error in a change of 0.41 eV, against a bar of 0.30 and 0.82 for predicting no change", "least_change_taken_as_resolved": "0.45 eV"}}}, "warnings": ["V₃Ge is taken to have no magnetic order, and so has no spin here, whether or not r²SCAN would give it a moment.", "Nothing tests how far the two crystals would react in time, or whether this interface could be grown. Other faces, endings or oxygen contents can give very different values."], "substrate": {"formula": "Mo3Ga", "space_group": "Pm-3n", "lattice_lengths_A": [4.935, 4.935, 4.935], "face": "(100)", "cells_in_the_ending": 1, "outer_planes_before_relaxing": "Mo, Mo₂Ga at 1.2 Å, Mo at 2.5 Å", "on_the_relaxed_bare_face": "each element's outermost atom lies at a depth of 0.0 Å for Mo and 0.9 Å for Ga", "bare_work_function_eV": 4.2}, "film": {"formula": "V3Ge", "space_group": "Pm-3n", "lattice_lengths_A": [4.73, 4.73, 4.73], "face": "(100)", "cells_in_the_ending": 1, "outer_planes_before_relaxing": "V₂Ge, V at 1.2 Å, V₂Ge at 2.4 Å", "on_the_relaxed_bare_face": "each element's outermost atom lies at a depth of 0.0 Å for Ge and 0.2 Å for V", "note": "The lattice lengths are the unstrained crystal's, and the bare levels the strained film's.", "bare_work_function_eV": 4.41}, "fit": "1 cell of V₃Ge(100) on 1 of Mo₃Ga(100), with [010] along [010], in 24.4 Å² and 40 atoms; the film is strained by +4.3% and +4.3% in the plane and −3.1% along its normal", "values": {"work_of_separation_J_per_m2": 6.05, "shortest_distance_across_A": 2.36, "contact_potential_eV": 0.21}, "standard_errors": {"work_of_separation_J_per_m2": 0.02, "contact_potential_eV": 0.54, "shortest_distance_across_A": 0.01}, "definitions": {"work_of_separation_J_per_m2": "The energy to part the interface into two relaxed slabs, with the film still strained.", "shortest_distance_across_A": "The shortest distance between an atom of the substrate and one of the film.", "contact_potential_eV": "The film's work function less the substrate's, on the bare faces that join.", "standard_errors": "Rough allowances for tied endings, a field in a slab, charge in r²SCAN's bands or a semimetal's gap on the k-mesh. They aren't statistical, and leave out the method's own error."}, "search": ["the learned potential PET-MAD, with D3's dispersion, relaxed 64 placings of 4 pairs of endings, and has a work of separation of 6.34 J/m² for this one", "Mo₃Ga ends, before relaxing and in one cell of its face, in Mo, Mo₂Ga at 1.2 Å, Mo at 2.5 Å", "V₃Ge ends, before relaxing and in one cell of its face, in V₂Ge, V at 1.2 Å, V₂Ge at 2.4 Å"], "other_endings": ["in the same DFT with Mo₃Ga ending in Mo₂Ga, Mo at 1.2 Å, Mo₂Ga at 2.5 Å and V₃Ge ending in V, V₂Ge at 1.2 Å, V at 2.4 Å, which ranks 0.09 J/m² behind: contact potential −0.87 eV and work of separation 6.01 J/m², with a bare work function of 4.74 eV for Mo₃Ga, a bare work function of 3.87 eV for V₃Ge and V–Mo nearest across (its joined cell's furthest atom, of V, moved 0.06 Å)", "in the same DFT with Mo₃Ga ending in Mo₂Ga, Mo at 1.2 Å, Mo₂Ga at 2.5 Å, which ranks 1.44 J/m² behind: contact potential −0.33 eV and work of separation 4.60 J/m², with a bare work function of 4.74 eV for Mo₃Ga and Ge–Ga nearest across (its joined cell's furthest atom, of V, moved 0.35 Å)", "another pair of endings ties with the first, in this ranking or in the potential's alone, so its values could have come first"], "bonding": "shortest distance across 2.36 Å (V–Mo, the film's atom first); contacts within 1.17 times their covalent radii and 0.7 Å of both atoms' shortest: V–Mo 37.0 per nm² at 2.36–3.02 Å, V–Ga 8.2 per nm² at 2.69 Å, Ge–Mo 16.4 per nm² at 2.74–2.76 Å", "structure": {"cell_A": [[4.935, 0.0, 0.0], [0.0, 4.935, 0.0], [0.0, 0.0, 35.84]], "symbols": "Mo Mo Ga Mo Mo Mo Ga Mo Mo Mo Ga Mo Mo Mo Ga Mo Mo Mo Ga Mo V V V Ge V V V Ge V V V Ge V V V Ge V V V Ge", "substrate_atoms": 20, "positions_from_the_learned_potential_A": [[1.23, 4.93, 7.07], [3.71, 0.0, 7.07], [2.46, 2.47, 6.72], [4.93, 2.46, 7.93], [2.47, 1.24, 9.27], [2.47, 3.69, 9.27], [0.0, 4.93, 9.36], [4.93, 2.47, 10.48], [1.23, 0.0, 11.73], [3.7, 0.0, 11.73], [2.47, 2.47, 11.73], [0.0, 2.47, 12.95], [2.47, 1.23, 14.18], [2.47, 3.7, 14.19], [0.0, 4.93, 14.18], [4.93, 2.47, 15.38], [1.24, 4.93, 16.64], [3.69, 4.93, 16.63], [2.47, 2.47, 16.66], [4.93, 2.47, 17.85], [0.0, 2.47, 29.12], [2.47, 1.22, 28.04], [2.47, 3.72, 28.04], [0.0, 4.93, 28.3], [0.0, 2.47, 27.12], [3.65, 4.93, 25.9], [1.28, 4.93, 25.9], [2.47, 2.47, 25.8], [4.93, 2.47, 24.73], [2.47, 1.19, 23.58], [2.47, 3.74, 23.58], [4.93, 0.0, 23.61], [0.0, 2.47, 22.49], [3.65, 0.0, 21.33], [1.28, 0.0, 21.32], [2.47, 2.47, 21.3], [4.93, 2.47, 20.19], [2.47, 1.2, 19.0], [2.46, 3.73, 19.0], [4.93, 0.0, 19.07]], "relaxed_positions_A": [[1.23, 4.93, 7.07], [3.71, 0.0, 7.07], [2.46, 2.47, 6.72], [4.93, 2.46, 7.93], [2.47, 1.24, 9.27], [2.47, 3.69, 9.27], [0.0, 4.93, 9.36], [4.93, 2.47, 10.48], [1.23, 0.0, 11.73], [3.7, 0.0, 11.73], [2.47, 2.47, 11.73], [-0.0, 2.47, 12.96], [2.47, 1.23, 14.2], [2.47, 3.7, 14.2], [-0.0, 4.93, 14.19], [4.93, 2.47, 15.4], [1.24, 4.94, 16.66], [3.7, 4.93, 16.66], [2.47, 2.47, 16.67], [4.93, 2.47, 17.86], [0.0, 2.47, 29.18], [2.47, 1.22, 28.1], [2.47, 3.72, 28.1], [0.0, 4.93, 28.36], [0.0, 2.47, 27.19], [3.65, 4.93, 25.97], [1.29, 4.93, 25.97], [2.47, 2.47, 25.87], [4.93, 2.47, 24.79], [2.47, 1.19, 23.64], [2.47, 3.74, 23.64], [4.93, 0.0, 23.67], [-0.0, 2.47, 22.55], [3.65, 0.0, 21.38], [1.28, 0.0, 21.38], [2.47, 2.47, 21.34], [4.93, 2.47, 20.23], [2.47, 1.2, 19.04], [2.47, 3.73, 19.04], [4.93, -0.0, 19.11]], "largest_force_eV_per_A": 0.008}, "run_times": ["structure search with the learned potential PET-MAD and D3 (40 atoms): 178 s on 16 vCPUs (AMD EPYC).", "r²SCAN+rVV10 relaxation of a slab in our DFT code, 7 runs (20 to 40 atoms): 51 to 147 s each on 16 vCPUs (Intel Xeon).", "r²SCAN+rVV10 single point of a slab in our DFT code, 7 runs (20 to 40 atoms): 33 to 204 s each on 16 vCPUs (Intel Xeon)."]}